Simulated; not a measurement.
{"material": "amorphous Ta₅₈Ge₂₅Zn₉Al₈ oxide", "nominal_atomic_percent": {"Al": 2.53, "Ge": 7.91, "O": 68.35, "Ta": 18.35, "Zn": 2.85}, "how_its_cells_were_made": "The learned potential PET-MAD-S 1.6 cooled 6 melts of about 101 atoms (starting temperature 4000 to 4300 K) at 87 to 95 K/ps, with its pressure corrected to DFT's, to 45% of their starting temperature, and then to 300 K in a few ps. VASP, in r²SCAN+rVV10 without spin, then relaxed each glass's atoms and volume at 0 K. Springs kept the hot anions from pairing. So fast a quench leaves more disorder than a real glass has, and the composition may really crystallise or unmix.", "cell": "Number 2 of 6. One cell's values scatter about the glass's.", "atoms_in_the_cell": {"Al": 3, "Ge": 8, "O": 71, "Ta": 19, "Zn": 3}, "structure": {"method": "A learned potential's quench, last relaxed in r²SCAN+rVV10 by our DFT code.", "cubic_cell_side_angstrom": 11.134, "positions_angstrom": {"Al": [[0.4, 11.08, 9.16], [10.44, 2.94, 2.91], [0.62, 0.98, 0.75]], "Ge": [[3.71, 4.72, 3.37], [7.43, 3.34, 2.78], [8.35, 5.86, 1.97], [9.51, 4.69, 6.55], [1.59, 9.19, 0.42], [8.5, 3.47, 9.28], [10.02, 8.22, 8.53], [0.11, 7.04, 2.01]], "O": [[7.81, 8.17, 4.74], [10.99, 2.62, 1.27], [4.29, 3.89, 8.96], [2.18, 3.9, 7.49], [9.67, 6.79, 2.77], [9.45, 2.98, 5.97], [0.1, 4.89, 6.65], [6.87, 8.98, 9.51], [3.68, 0.26, 3.64], [6.96, 3.36, 4.46], [1.46, 10.73, 10.74], [0.11, 5.6, 0.98], [4.58, 2.75, 11.13], [5.48, 9.29, 4.28], [5.95, 7.96, 0.36], [4.56, 1.79, 5.64], [1.97, 1.32, 1.85], [5.47, 10.34, 1.71], [0.12, 8.35, 0.86], [5.97, 2.64, 7.48], [4.51, 4.61, 6.5], [8.83, 1.92, 8.58], [9.52, 1.59, 3.45], [2.27, 8.24, 10.22], [5.24, 5.56, 3.59], [2.53, 6.49, 6.85], [10.45, 9.0, 3.96], [9.93, 0.01, 5.55], [9.08, 5.9, 5.39], [4.56, 7.73, 2.57], [9.34, 3.82, 10.75], [8.6, 4.71, 8.02], [0.28, 7.17, 8.48], [4.1, 8.25, 7.89], [11.09, 0.89, 7.68], [3.88, 1.49, 8.44], [6.21, 0.58, 9.98], [8.08, 6.34, 0.31], [0.21, 4.45, 9.27], [2.63, 5.69, 9.57], [4.28, 10.11, 10.17], [6.33, 6.66, 6.08], [7.76, 10.58, 0.6], [5.9, 6.42, 8.59], [3.69, 3.02, 3.4], [7.05, 6.95, 2.69], [8.69, 7.27, 9.13], [2.47, 5.22, 4.5], [10.77, 1.08, 10.37], [0.98, 0.3, 4.26], [6.38, 0.77, 4.12], [10.77, 10.97, 1.71], [7.24, 1.9, 1.83], [3.71, 5.21, 1.62], [0.41, 7.28, 5.52], [8.42, 10.32, 3.15], [2.6, 8.98, 4.44], [7.59, 0.77, 6.5], [2.23, 2.04, 5.83], [1.49, 7.02, 3.01], [1.79, 10.37, 8.05], [9.06, 4.17, 2.68], [1.98, 3.62, 11.09], [0.81, 3.09, 3.77], [6.83, 4.68, 1.8], [2.71, 9.44, 1.69], [10.3, 9.74, 9.38], [6.87, 3.45, 9.86], [9.57, 8.58, 6.86], [5.25, 5.68, 10.93], [4.18, 7.24, 5.28]], "Ta": [[5.45, 2.24, 9.51], [3.12, 9.33, 8.96], [3.74, 2.85, 7.12], [7.0, 0.12, 2.52], [3.87, 9.6, 3.19], [0.09, 4.06, 11.09], [2.34, 1.63, 3.6], [4.69, 6.4, 7.02], [6.02, 7.47, 4.38], [6.09, 10.01, 10.89], [6.99, 7.09, 9.95], [1.35, 5.58, 8.18], [9.39, 1.31, 6.83], [9.58, 7.79, 5.16], [10.27, 10.91, 3.62], [5.43, 6.36, 1.58], [3.68, 4.42, 10.68], [2.12, 7.15, 4.89], [6.38, 1.98, 5.68]], "Zn": [[9.47, 10.94, 11.08], [1.26, 0.38, 6.29], [1.25, 3.79, 5.54]]}}, "density": {"method": "The volume that VASP's r²SCAN+rVV10 gave after the learned potential's quench.", "known_error": "It was 4% from the measured density (root mean square) in 45 oxide glasses and dense films.", "g_per_cm3": 6.54}, "thermal_conductivity": {"method": "Calculated by the harmonic theory of Allen and Feldman, in r²SCAN+rVV10 without spin, by our plane-wave PAW DFT code. That relaxed the cell's atoms again at its volume, to 0.003 eV/Å, and found its force constants by perturbation theory, at 500 eV and Γ. They were interpolated to 4×4×4 wavevectors, with the long-ranged forces of the Born charges. A mode's diffusivity sums its couplings to the others by the heat flux, and we gave that sum's delta function a Gaussian's standard deviation of 1.1 meV, which is four spacings of the lower half of the modes. The modes have Bose–Einstein statistics, and the structure is frozen at every temperature. Anharmonicity, the long free paths of sound waves, any electrons' heat and a film's interfaces are left out.", "known_error": "It usually reads low, and it failed its check on films. For about 55 bulk oxide glasses at room temperature, it gave a median 0.8 of the measured value, and 0.65 to 1.1 for eight in ten. About a quarter of those were measured as diffusivities, which we multiplied by our own heat capacities. For 19 oxide and nitride films the median was 0.8 too, but that range was 0.5 to 1.6, and it predicted the changes between one laboratory's films no better than assuming none. In–Zn and In–Ga–Zn oxides read 0.45 to 0.75, and no oxide of Hf or Zr could be checked. Other temperatures are nearly unchecked, and the cold values can be much lower still, as Si₃N₄'s was at 100 K.", "at_300_k_w_per_m_k": 0.668, "along_x_y_and_z_at_300_k_w_per_m_k": [0.688, 0.613, 0.703], "by_temperature_w_per_m_k": {"100 K": 0.347, "150 K": 0.469, "200 K": 0.556, "250 K": 0.62, "300 K": 0.668, "400 K": 0.732, "500 K": 0.77, "600 K": 0.794}}, "dielectric_response": {"method": "Perturbation theory in r²SCAN+rVV10 by our DFT code, on a shifted 2×2×2 mesh, with the ions' part from the harmonic modes at Γ. One soft mode can dominate that part in a cell.", "known_error": "These weren't themselves checked against measurements. In 356 oxide cells both constants were a median 2% above those of a method in VASP, whose static constant erred by about 25% against measured oxides. That one was 1.6 to 1.8 times too high for five of nine films with much La or Zr, and only 0.4 to 0.6 of the four highest measured constants, those of Nb₂O₅, SrTa₂O₆, LaLuO₃ and a bismuth borate.", "electronic_dielectric_constant": 3.94, "static_dielectric_constant": 15.0, "mean_born_charges_e": {"Al": 3.07, "Ge": 3.86, "O": -2.27, "Ta": 6.03, "Zn": 2.25}}, "run_times": ["r²SCAN+rVV10 relaxation, perturbation theory with a field and Allen–Feldman sums in our DFT code (104 atoms): 673 s on 16 vCPUs (AMD EPYC)."]}